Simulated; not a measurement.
{"formula": "AgGaS2", "space_group": "I-42d", "property": "relaxed structure and ground state", "method": {"name": "MS2", "program": "VASP 6.6.1", "in_general": "The crystal is relaxed with density functional theory in VASP, a plane-wave PAW code, using MS2, a meta-GGA functional, with spin. DFT starts from a learned potential's guess (PET-MAD or PET-OMat) where that lies near the starting structure, and from the starting structure too where the guess goes far. A few collinear magnetic orders are tried wherever a moment survives, and the relaxation keeps the starting symmetry unless such an order lowers it. All this is at 0 K, for perfectly ordered crystals, without zero-point energy, spin–orbit coupling, a Hubbard U or long-range dispersion forces. VASP gives the energies, forces and stresses, and our own optimiser moves the atoms and the cell, with the stress corrected for the finite cutoff. In our tests, runs on one structure settled in states up to 0.17 eV per atom apart, and volumes were up to 8% too small."}, "values": {"volume_Å3_per_atom": 21.52, "density_g_per_cm3": 4.66, "formation_energy_eV_per_atom": -0.492, "band_gap_eV": 1.39, "least_direct_gap_eV": 1.39, "magnetic_order": "none"}, "structure": {"cell": {"a": 5.753, "c": 10.404}, "sites": [["Ag", "4a", 0, 0, 0], ["Ga", "4b", 0, 0, 0.5], ["S", "8d", 0.2887, 0.25, 0.125]], "relaxed_in": "MS2", "starting_structure": "a measured one from the Crystallography Open Database", "before_relaxation": {"space_group": "I-42d", "cell": {"a": 5.743, "c": 10.26}, "sites": [["Ag", "4a", 0, 0, 0], ["Ga", "4b", 0, 0, 0.5], ["S", "8d", 0.28, 0.25, 0.125]]}}, "measured": ["Measured at an unlisted temperature: a = 5.743 Å and c = 10.260 Å (Hahn et al., Zeitschrift für anorganische und allgemeine Chemie, 1953; COD 1509348). The relaxed volume is 1.8% larger. In the measured cell, the relaxed fractional coordinates put every atom within 0.05 Å of its measured place."], "notes_on_the_results": {"notes": ["Relaxed AgGaS₂: space group I-42d, 8 atoms in the primitive cell, 21.52 Å³ per atom, 4.66 g/cm³", "Neighbours: Ag has 4 S at 2.55 Å [AgS₄ tetrahedron, angles 105 to 119°]. Ga has 4 S at 2.29 Å [GaS₄ tetrahedron]. S has 2 Ga at 2.29 Å (116° apart) and 2 Ag at 2.55 Å. The shortest Ag–Ag distance is 3.88 Å, Ag–Ga 3.88 Å and Ga–Ga 3.88 Å.", "Formation energy: −0.492 eV per atom, from fcc Ag (space group Fm-3m), α-Ga (space group Cmce) and orthorhombic S₈ (space group Fddd).", "Magnetism: no moments survive from a start with parallel spins.", "Band gap (MS2): 1.39 eV, direct, at Γ."]}, "run_times": {"this_calculation": ["VASP, MS2 single point, 2 runs (8 atoms): 2.8 min (32 k-points, spin-polarised, light settings) and 3.4 min (147 k-points) on 4 vCPUs (Intel Xeon).", "The learned potential PET-OMat, finite-difference Hessian to precondition DFT's relaxation (8 atoms): 7 s on 4 vCPUs (Intel Xeon).", "VASP, MS2 relaxation (8 atoms, 32 k-points, 3 steps): 3.8 min on 16 vCPUs (AMD EPYC).", "VASP, MS2 single point with band energies (8 atoms, 75 k-points, bands at 41 k-points): 3.5 min on 16 vCPUs (AMD EPYC).", "Together these used 2.4 vCPU-hours."]}}